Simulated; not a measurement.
{"formula": "ZrTiAl", "space_group": "P6_3/mmc", "property": "electric field gradients and quadrupole couplings", "method": {"name": "r²SCAN", "program": "dft", "known_error": "In our tests on 74 crystals, 83 quadrupole couplings of various elements lay typically 10% from the measured ones, and within 25% four times in five, though small ones can be far off."}, "notes": ["The gradients are for atoms at rest. Vzz is the tensor's principal value of largest size. A coupling is the size of eQVzz/h, for the isotope's tabulated quadrupole moment Q (Stone, IAEA, INDC(NDS)-0833, 2021)."], "caution": "Some of these results are doubtful; see the notes after them.", "values": {"sites": {"Zr": {"Vzz_1e21_V_per_m2": 2.14, "asymmetry": 0.0, "isotope": "91Zr", "quadrupole_coupling_size_MHz": 9.11, "highest_NQR_line_MHz": 2.73}, "Ti": {"Vzz_1e21_V_per_m2": 3.8, "asymmetry": 0.0, "isotope": "49Ti", "quadrupole_coupling_size_MHz": 22.7, "highest_NQR_line_MHz": 4.86}, "Al": {"Vzz_1e21_V_per_m2": 1.24, "asymmetry": 0.0, "Vzz_axis": "along c (towards a neighbouring Ti)", "isotope": "27Al", "quadrupole_coupling_size_MHz": 4.38, "highest_NQR_line_MHz": 1.31}}}, "structure": {"cell": {"a": 4.684, "c": 5.855}, "sites": [["Zr", "2a", 0, 0, 0], ["Ti", "2c", "1/3", "2/3", 0.25], ["Al", "2d", "1/3", "2/3", 0.75]], "relaxed_in": "r²SCAN", "starting_structure": "a calculated one from the Alexandria database"}, "ground_state": {"method": "r²SCAN", "program": "dft", "energy_above_hull_meV_per_atom": 35, "magnetic_order": "none"}, "notes_on_the_results": {"notes": ["By Löwdin's projections, Al's p orbital along the axis of Vzz holds 0.86 electrons, and the two across it 0.90 each on average. These counts move charge from anions to cations, so they compare only between sites with like neighbours, and to about 0.03 electron. In our tests an imbalance of under 0.2 electron followed the gradient poorly.", "At Zr and Ti, a coarser mesh of k-points may change the gradient by up to a quarter, or by 0.04 × 10²¹ V/m² where it is small."]}, "run_times": {"this_property": ["r²SCAN single point with electric field gradients, 2 runs (6 atoms): 12 s (2,156 k-points) and 19 s (4,200 k-points) on 4 vCPUs (AMD EPYC).", "r²SCAN single point (6 atoms, 1,089 k-points): 10 s on 4 vCPUs (AMD EPYC).", "Together these used 2.7 vCPU-minutes."]}}